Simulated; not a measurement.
{"formula": "YFeO3", "space_group": "Pnma", "property": "the electronic and static permittivities, Born charges and optical vibrations at Γ", "method": {"name": "the dielectric response, starting from the crystal as relaxed in r²SCAN+D3", "program": "our DFT code", "run_in": "r²SCAN+D3, with HSE06's ε∞", "as_run": ["Our DFT code calculated the vibrations at Γ and the Born charges in r²SCAN+D3, from the forces and the Berry phases with atoms moved, for the relaxed crystal, in its magnetic order. Perturbation theory here doesn't take that functional with spin, so the electronic permittivity is HSE06's, on the same structure. In our tests HSE06's electronic permittivity was 5% below the measured one in MnO, and 7 to 25% below PBEsol+U's in four oxides."], "by_quantity": ["birefringence: HSE06, on the structure from r²SCAN+D3, of the electrons alone, at long wavelengths; in size", "electronic permittivity: HSE06, on the structure from r²SCAN+D3", "refractive index: HSE06, on the structure from r²SCAN+D3, of the electrons alone, at long wavelengths"], "in_general": "Perturbation theory gives the electronic permittivity and, except in most magnets, the Born charges. Where it can't take the ground state's functional, another stands in. Harmonic vibrations give the ions' part. Against measurements, r²SCAN's electronic permittivity was typically 5% off (HSE06's 2%), at worst 31% high or 66% low, and the top frequency 3%. Across 120 crystals, r²SCAN's static permittivity was typically 4% off below 20, and 21% above. Our DFT code gives the electrons' response and force constants. A repeat uses VASP. Our own scripts take slopes where runs give only forces or Berry phases, impose symmetry and sum rules, find the modes, and apply Gonze and Lee's formulas."}, "notes": ["Our DFT code calculated the vibrations at Γ and the Born charges in r²SCAN+D3, from the forces and the Berry phases with atoms moved, for the relaxed crystal, in its magnetic order. Perturbation theory here doesn't take that functional with spin, so the electronic permittivity is HSE06's, on the same structure. In our tests HSE06's electronic permittivity was 5% below the measured one in MnO, and 7 to 25% below PBEsol+U's in four oxides."], "structure": {"cell": {"a": 5.59, "b": 7.577, "c": 5.254}, "sites": [["Y", "4c", 0.0704, 0.25, 0.4809], ["Fe", "4a", 0, 0, 0], ["O", "4c", 0.4609, 0.25, 0.6112], ["O", "8d", 0.1953, 0.5571, 0.6923]], "relaxed_in": "r²SCAN+D3", "starting_structure": "a measured one from the Crystallography Open Database"}, "values": {"electronic_permittivity": "4.96 (in HSE06, on the structure from r²SCAN+D3)", "static_permittivity": 28.0, "refractive_index": "2.228 (in HSE06, on the structure from r²SCAN+D3)", "birefringence": "0.05 (in HSE06, on the structure from r²SCAN+D3)", "lowest_optical_vibration_at_Γ_in_cm⁻¹": "97 (in r²SCAN+D3)", "highest_vibration_at_Γ_without_the_longitudinal_shift_in_cm⁻¹": "633 (in r²SCAN+D3)", "highest_vibration_at_Γ_with_the_longitudinal_shift_in_cm⁻¹": 696}, "notes_on_the_results": {"notes": ["Electronic permittivity ε∞, with the ions held: 5.08 along a, 4.86 along b and 4.95 along c, with a mean of 4.96. Well below the gap and above the vibrations, the mean gives a refractive index of 2.228, and the birefringence is 0.050.", "Born charges in e, as means over directions: Y +3.84, Fe +4.31, O1 −2.73 (principal values −3.43, −2.77 and −1.99), O2 −2.71 (principal values −3.56, −2.39 and −2.18).", "Static permittivity, with the ions free and the cell held: 26.9 along a, 29.0 along b and 28.2 along c, with a mean of 28.0. Of the 23.1 that the ions add to the mean, 4.00 comes from the vibration at 241 cm⁻¹ (kinetic energy 60% Fe and 36% O), 3.16 from that at 171 cm⁻¹ (45% O, 39% Y and 16% Fe) and 2.80 from that at 306 cm⁻¹ (63% O and 29% Fe). The lowest vibration that adds 0.1 or more is at 134 cm⁻¹ (62% Y and 33% Fe), and adds 0.17. The polar vibrations' mean frequency, weighted by what each adds and taken over inverse squares, is 235 cm⁻¹.", "Optical vibrations at Γ, without the longitudinal shift, run from 97 to 633 cm⁻¹, and number 57. The lowest one's kinetic energy is 63% Y, 20% O and 17% Fe, and the highest one's 100% O. With the field that a long polar wave brings, the highest frequency in any direction is 696 cm⁻¹, and that vibration's kinetic energy is 78% O and 14% Fe.", "For comparison, the crystal was relaxed again and calculated wholly in PBEsol, with a U of 3.5 eV on Fe, without dispersion forces. Its volume there is 0.2% larger. That gives a mean electronic permittivity of 6.41 and a static one of 27.5, with the lowest vibration at 91 cm⁻¹."]}, "run_times": {"this_calculation": ["Our DFT code, r²SCAN+D3 finite-difference Γ-point phonons with their ground state (20 atoms, 72 k-points, spin-polarised): 6.2 min on 16 vCPUs (AMD EPYC).", "Our DFT code, r²SCAN+D3 single point with Berry-phase polarisation, 18 runs (20 atoms, 144 k-points, spin-polarised): 49 s to 3.8 min each on 16 vCPUs, summing to 41 min.", "Our DFT code, HSE06 single point (20 atoms, 24 k-points, spin-polarised): 3.5 min on 16 vCPUs (Intel Xeon).", "Our DFT code, HSE06 DFPT permittivity and Born charges with their ground state (20 atoms, 24 k-points, spin-polarised): 11 min on 32 vCPUs (Intel Xeon).", "Our DFT code, PBEsol+U single point (20 atoms, 54 k-points, spin-polarised): 12 s on 4 vCPUs (AMD EPYC).", "Our DFT code, PBEsol+U single point (20 atoms, 180 k-points, spin-polarised): 25 s on 16 vCPUs (Intel Xeon).", "Our DFT code, PBEsol+U relaxation (20 atoms, 54 k-points, spin-polarised, 6 steps): 30 s on 16 vCPUs (AMD EPYC).", "Our DFT code, PBEsol+U single point with band energies, 2 runs (20 atoms, 180 k-points, spin-polarised): 19 s (bands at 102 k-points) and 28 s (bands at 5 k-points) on 16 vCPUs.", "Our DFT code, PBEsol+U DFPT Γ-point phonons, permittivity and Born charges with their ground state (20 atoms, 72 k-points, 288-point k-mesh for the field's response in a reduced basis, spin-polarised): 39 min on 16 vCPUs (Intel Xeon).", "Together these used 30 vCPU-hours."]}}